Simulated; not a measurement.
{"formula": "CaMg2N2", "space_group": "P-3m1", "property": "point defect", "of": {"defect": "interstitial H"}, "method": {"name": "DD-RSH-CAM supercell at one k-point, with the atoms held where r²SCAN left them after a search in PBEsol, and corrected for its size", "program": "VASP 6.6.1, with our DFT code for the band gap and the permittivities, and pydefect 0.10.1 for the correction", "known_error": "Hydrogen's levels were 0.13 eV from measured ones on average in eight semiconductors, though in wide gaps it came out deep where a shallow state is also seen."}, "notes": ["Charges from +1 to −1 were calculated, in a supercell of 90 atoms whose images lie 10.6 Å apart. There, at one mean-value k-point, away from Γ, VASP relaxed ten defect structures with PBEsol, and then, with r²SCAN, the best at each charge that the defect held. A relaxation stops, often at its first step in the second functional, once it is predicted to gain under 4 meV more in the first or 8 meV in the second, and that gain is counted. One that runs out of steps may have up to 50 meV left. The size correction (after Kumagai and Oba) uses a static permittivity of 13 to 21 by axis.", "Only its likeliest places were calculated, so a lower one may have been missed. Only the nearest neighbours are listed, so longer bonds may be left out.", "The remaining notes are on the crystal's structure and ground state.", "The gap in r²SCAN is typically 20 to 30% too narrow, by our tests."], "caution": "Some of these results are doubtful; see the notes after them.", "values": {"host_band_gap_eV": 3.68, "stable_charges": null, "transition_levels": [{"charges": "+1/-1", "above_valence_band_eV": null, "below_conduction_band_eV": null}]}, "structure": {"cell": {"a": 3.53, "c": 6.056}, "sites": [["Ca", "1a", 0, 0, 0], ["Mg", "2d", "1/3", "2/3", 0.3598], ["N", "2d", "1/3", "2/3", 0.7331]], "relaxed_in": "r²SCAN", "starting_structure": "a calculated one from the Materials Project"}, "ground_state": {"method": "r²SCAN", "program": "our DFT code", "energy_above_hull_meV_per_atom": 0, "magnetic_order": "none"}, "notes_on_the_results": {"notes": ["VASP then ran DD-RSH-CAM on two of the defect's structures and on the perfect cell, with the atoms held. Those are the states that were stable in r²SCAN or might become so, and the hybrid hasn't tested any other charge. The valence-band top is the perfect cell's highest level, moved by r²SCAN's step from its k-point to the true top, and the gap of 3.7 eV is DD-RSH-CAM's by our DFT code. DD-RSH-CAM's share of exact exchange falls from 100% at short range to 19% at long range, which is the inverse of the crystal's electronic permittivity, and is half way between at 0.4 Å.", "As the Fermi level rises through the gap, the defect's charge seems to go from +1 to −1. (+1/−1) isn't settled: at a charge of 0, the search for a trapped electron found only one that has at most a quarter of its orbital on any one atom, and whose depth this method can't give. Such a carrier can still be a small polaron that one atom shares with its neighbours. By r²SCAN or r²SCAN+rVV10, with the self-interaction taken out, most that we examined had over two thirds of their orbital on seven atoms. Whatever that state's energy, the charges +1 and −1 cross 2.86 eV above the valence-band top and 0.81 eV below the conduction-band bottom, so the donor level is at least that deep. The charge of −1 may not be stable at all, since the state at a charge of 0 may lie lower.", "Counting from the valence-band top, the study from r²SCAN's energies, in HSE06's gap of 3.3 eV, has (+1/−1) unsettled at 2.38 eV.", "At a charge of +1, it has 1 N at 1.01 Å. At a charge of −1, it has 6 Mg at 2.14 Å and 6 N at 2.60 Å."]}, "run_times": {"this_property": ["Our DFT code, r²SCAN DFPT permittivity and Born charges with their ground state (5 atoms, 288 k-points, further k-points of its own for the field's response): 12 s on 4 vCPUs (AMD EPYC).", "Our DFT code, RPA@r²SCAN dielectric matrix at one q-point with its ground state (5 atoms, 9 k-points, 587 empty bands, 150 eV screening cutoff): 5 s on 4 vCPUs (AMD EPYC).", "Our DFT code, DD-RSH-CAM single point (5 atoms, 196 k-points): 7 s on 16 vCPUs (AMD EPYC).", "Our DFT code, DD-RSH-CAM's screened stand-in single point with band energies (5 atoms, 196 k-points, bands at 2 k-points): 41 s on 16 vCPUs (AMD EPYC).", "Our DFT code, r²SCAN single point (5 atoms, 196 k-points): 4 s on 4 vCPUs (AMD EPYC).", "Our DFT code, HSE06 single point with band energies (5 atoms, 196 k-points, bands at 2 k-points): 14 s on 16 vCPUs (AMD EPYC).", "Our DFT code, r²SCAN single point with band energies (5 atoms, 320 k-points, bands at 4 k-points): 5 s on 4 vCPUs (AMD EPYC).", "Our DFT code, r²SCAN DFPT Γ-point phonons, permittivity and Born charges with their ground state (5 atoms, 288 k-points, further k-points of its own for the field's response): 13 s on 16 vCPUs (AMD EPYC).", "pydefect, finite-size charge corrections, 16 runs: 2 to 6 s each on 4 vCPUs (AMD EPYC), summing to 47 s.", "Its runs, timed or not, include those on the perfect crystal, and the semilocal search for the defect's structures."]}}